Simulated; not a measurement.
{"formula": "CaB12H12", "space_group": "C2/c", "property": "point defect", "of": {"defect": "Ca vacancy"}, "method": {"name": "HSE06 supercell at one k-point, with the atoms held where r²SCAN left them after a search in PBEsol, and corrected for its size", "program": "VASP 6.6.1, with our DFT code for the band gap and the permittivities, and pydefect 0.10.1 for the correction"}, "notes": ["Charges from +2 to −2 were calculated, in a supercell of 150 atoms whose images lie 12.1 Å apart. There, at one mean-value k-point, away from Γ, VASP relaxed 15 defect structures with PBEsol, and then, with r²SCAN, the best at each charge that the defect held. A relaxation stops, often at its first step in the second functional, once it is predicted to gain under 4 meV more in the first or 8 meV in the second, and that gain is counted. One that runs out of steps may have up to 50 meV left. The size correction (after Kumagai and Oba) uses a static permittivity of 4.3 to 8.1 by axis.", "The remaining notes are on the crystal's structure and ground state.", "The gap in r²SCAN is typically 20 to 30% too narrow, by our tests."], "caution": "Some of these results are doubtful; see the notes after them.", "structure": {"cell": {"a": 6.923, "b": 12.484, "c": 10.692, "beta": 90.61}, "sites": [["Ca", "4e", 0, 0.1703, 0.25], ["B", "8f", 0.0371, 0.163, 0.9066], ["B", "8f", 0.083, 0.0486, 0.8133], ["B", "8f", 0.0837, 0.2783, 0.8137], ["B", "8f", 0.1558, 0.2337, 0.6639], ["B", "8f", 0.1586, 0.0917, 0.6622], ["B", "8f", 0.2306, 0.163, 0.7995], ["H", "8f", 0.0679, 0.1628, 0.0167], ["H", "8f", 0.1055, 0.3378, 0.1625], ["H", "8f", 0.1448, 0.3599, 0.8573], ["H", "8f", 0.1481, 0.0309, 0.3612], ["H", "8f", 0.2297, 0.4575, 0.3987], ["H", "8f", 0.2347, 0.2155, 0.3988]], "relaxed_in": "r²SCAN", "starting_structure": "a calculated one from the Materials Project"}, "values": {"stable_charges": null, "transition_levels": null}, "ground_state": {"method": "r²SCAN", "program": "our DFT code", "energy_above_hull_meV_per_atom": 0, "magnetic_order": "none"}, "notes_on_the_results": {"notes": ["VASP then ran HSE06 on five of the defect's structures and on the perfect cell, with the atoms held. Those are the states that were stable in r²SCAN or might become so, and the hybrid hasn't tested any other charge. The valence-band top is the perfect cell's highest level, moved by r²SCAN's step from its k-point to the true top, and the gap of 6.4 eV is HSE06's by our DFT code.", "Its levels in HSE06 aren't settled, since not every run finished soundly.", "Counting from the valence-band top, the study from r²SCAN's energies, in the same gap, has (+2/0) at 0.85 eV; (0/−2) at 2.73 eV. Not all of that study's levels are settled.", "These further numbers aren't settled. By HSE06's own states, at +2, +1, 0 and −2, (+2/0) lies 0.81 eV above the valence-band top, and (0/−2) lies 2.69 eV above the valence-band top."], "on_the_method": {"known_error": "This sort of defect wasn't checked systematically, but donors' levels deeper than 0.1 eV were 0.3 eV from measured ones on average, and anion vacancies' 0.5 eV."}}, "run_times": {"this_property": ["Our DFT code, r²SCAN single point, 2 runs (50 atoms): 9 s (24 k-points) and 12 s (81 k-points) on 16 vCPUs (AMD EPYC).", "Our DFT code, HSE06 single point with band energies (50 atoms, 18 k-points, bands at 3 k-points): 2.2 min on 16 vCPUs (AMD EPYC).", "Our DFT code, r²SCAN single point with band energies (50 atoms, 48 k-points, bands at 4 k-points): 9 s on 16 vCPUs (AMD EPYC).", "Our DFT code, r²SCAN DFPT Γ-point phonons, permittivity and Born charges with their ground state (50 atoms, 24 k-points, further k-points of its own for the field's response): 82 s on 16 vCPUs (AMD EPYC).", "pydefect, finite-size charge corrections, 20 runs: 2 to 4 s each on 4 vCPUs, summing to 57 s.", "Its runs, timed or not, include those on the perfect crystal, and the semilocal search for the defect's structures."]}}